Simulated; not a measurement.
{"formula": "K2NaAlP2", "space_group": "Ibam", "property": "band gap under pressure", "method": {"name": "r²SCAN+rVV10, from cells of slightly less and more volume with the shape and atoms relaxed, at 0 K", "program": "dft", "known_error": "In our tests of r²SCAN on nine mostly stiff crystals without moments, the gap's dE/d ln V was on average 1.0 eV from the measured one and its dE/dP 7 meV per GPa, though a soft crystal's error per GPa can be many times that."}, "notes": ["The remaining notes are on the crystal's structure and ground state.", "The gap in r²SCAN+rVV10 is typically 20 to 30% too narrow, by our tests."], "caution": "Some of these results are doubtful; see the notes after them.", "structure": {"cell": {"a": 6.558, "b": 14.485, "c": 6.253}, "sites": [["K", "8j", 0.2361, 0.1764, 0], ["Na", "4a", 0, 0, 0.25], ["Al", "4b", 0.5, 0, 0.25], ["P", "8j", 0.1989, 0.4079, 0]], "relaxed_in": "r²SCAN+rVV10", "starting_structure": "a calculated one from the Materials Project"}, "values": {"gap_slope_with_pressure_meV_per_GPa": null, "gap_slope_with_log_volume_eV": null, "least_direct_gap_slope_with_log_volume_eV": null, "hydrostatic_bulk_modulus_GPa": 29.6}, "ground_state": {"method": "r²SCAN+rVV10", "program": "dft", "energy_above_hull_meV_per_atom": 0, "band_gap_eV": 2.13, "magnetic_order": "none"}, "notes_on_the_results": {"notes": ["With 2% less and more volume (steps of 0.02 in ln V), and the shape and atoms relaxed, the pressure changes by +0.62 and −0.57 GPa, which is a bulk modulus of 29.6 GPa. Each 1% of volume changes a by 0.40%, b by 0.35% and c by 0.25%.", "The r²SCAN+rVV10 gap changes by +37 meV when squeezed and by −110 meV when stretched. Those make no single slope. The squeezed side alone gives a dE/d ln V of −1.85 eV and the stretched side −5.48, and neither counts as a result.", "The least direct gap changes by +38 meV when squeezed and by −104 meV when stretched. Those make no single slope. The squeezed side alone gives a dE/d ln V of −1.90 eV and the stretched side −5.21, and neither counts as a result."]}, "run_times": {"this_property": ["r²SCAN+rVV10 relaxation in a fixed cell, 6 runs (12 atoms, 128 k-points): from 8 s (1 step) to 14 s (4 steps) on 16 vCPUs (AMD EPYC), summing to 64 s.", "r²SCAN+rVV10 single point with band energies, 3 runs (12 atoms, 32 k-points, bands at 33 k-points): 20 to 21 s each on 4 vCPUs (AMD EPYC), summing to 62 s.", "Together these used 21 vCPU-minutes."]}}